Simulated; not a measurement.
{"formula": "MnUCl6", "space_group": "P-31c", "property": "band gap", "method": {"name": "HSE06, without phonons or spin–orbit coupling", "program": "dft", "known_error": "We have no test on such magnets, and in our tests on four magnetic dioxides of actinides HSE06 missed the measured gap by 0.3 eV on average."}, "notes": ["The least direct gap is taken within one spin.", "Excitations within a partly filled d shell can absorb light far below this gap.", "HSE06 with spin–orbit coupling isn't set up here for magnets.", "Spin–orbit coupling, which is left out, splits a partly filled f shell, and may change this gap markedly.", "The remaining notes are on the crystal's structure and ground state.", "A partly filled 5f shell has several states in r²SCAN, and a calculation can end in one that is up to 0.1 eV per atom above the lowest, with another gap and another ranking of the magnetic orders. In our tests against measurement, r²SCAN bound uranium's fluorides and chlorides too strongly, by 0.06 to 0.24 eV per atom, and most at its highest valences.", "The ground state's moments on uranium are the spins alone, without the orbital moments that spin–orbit coupling brings. The real moments on uranium, and their order, may be quite different, or they may vanish.", "r²SCAN puts the filled 5f levels of uranium too high and the empty ones too low, so the real gap may be much wider than r²SCAN's, as it was by 1.5 to 2 eV in our tests of three dioxides.", "The ground state's two gaps alone don't show whether spin–orbit coupling has inverted the bands.", "r²SCAN+U+rVV10 can choose the wrong magnetic order, or give one to a crystal that really has none."], "caution": "Some of these results are doubtful; see the notes after them.", "structure": {"cell": {"a": 6.547, "c": 11.904}, "sites": [["Mn", "2a", 0, 0, 0.25], ["U", "2c", "1/3", "2/3", 0.25], ["Cl", "12i", 0.0106, 0.323, 0.1267]], "relaxed_in": "r²SCAN+U+rVV10 (U = 1.7 eV on Mn)", "starting_structure": "a calculated one, made by putting other elements into a structure from the Materials Project or the Crystallography Open Database and relaxing it with the learned potential PET-OMat"}, "values": {"band_gap_eV": 3.04, "gap_type": "indirect, but nearly direct", "valence_top_at": "Γ", "conduction_bottom_at": "M", "least_direct_gap_eV": 3.07, "least_direct_gap_at": "Γ", "band_gap_with_spin_orbit_eV": null, "sizes_of_the_largest_moments_within_atomic_spheres_μB": {"Mn": 4.5, "U": 1.88}}, "ground_state": {"method": "r²SCAN+U+rVV10", "program": "dft", "energy_above_hull_meV_per_atom": 40, "band_gap_eV": 1.1, "band_gap_with_spin_orbit_eV": 0.18, "magnetic_order": "ferromagnetic", "kind_of_order_is_decided_in_this_method": false}, "notes_on_the_results": {"notes": ["Both edges belong to the majority spin.", "HSE06's state is the lower of two that were found with the d or f orbitals filled differently, by 102 meV per atom.", "The remaining notes are on the crystal's structure and ground state.", "The magnetic order is undecided, since the lowest states are too close to rank with confidence."]}, "run_times": {"this_property": ["HSE06 single point with band energies (16 atoms, 32 k-points, bands at 3 k-points, spin-polarised): 5.2 min on 16 vCPUs (Intel Xeon).", "HSE06 single point with band energies (16 atoms, 32 k-points, bands at 3 k-points, spin-polarised): 13 min on 32 vCPUs (Intel Xeon).", "PBEsol+U single point, 2 runs (16 atoms, 12 k-points, spin-polarised): 25 to 28 s each on 4 vCPUs (Intel Xeon).", "PBEsol+U search for the lowest filling of the orbitals (16 atoms, 12 k-points, spin-polarised, light settings): 17 min on 4 vCPUs (Intel Xeon).", "Together these used 9.4 vCPU-hours."]}}